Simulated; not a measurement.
{"step": "CH3N(CH3)CHCHN(CH3)CH3* → CH3N(CH2)CHCHN(CH3)CH3* + H*", "face": "δ-Ni₂Si(100)", "about": "Part of a network of reactions for the thermal atomic layer deposition of Ni2Si on itself. The slab was cut from the crystal at rev-vdW-DF2's lattice (a = 5.016, b = 3.715, c = 7.040 Å), and is 6.9 Å thick, with its lowest 44% of atoms held and Ni outermost. In rev-vdW-DF2 it had the lowest surface energy, by only 1 to 3%, of 57 endings of 9 low-index faces that aren't polar, each in its smallest cell, at chemical potentials midway between those of the film's equilibria with its two neighbouring solids. In rev-vdW-DF2's tests of this slab with Cl, CO and an adatom, a finer k-mesh than the energies' moved an energy of adsorption by up to 0.007 eV (0.5%), a wider cell (where the site was the same) by 0.009 eV (0.7%), and more held layers by 0.07 eV (5.0%), where the percentages are of those energies' mean size. The film is taken to be this form of the crystal, though it may grow in another, or be amorphous.", "method": "Plane-wave PAW DFT in our DFT code. rev-vdW-DF2 made the structures and vibrations, from starts that learned potentials proposed, and r²SCAN+rVV10, optB88-vdW and RPBE are single points on those structures. optB88-vdW is close kin to rev-vdW-DF2, so their agreement shows little, and RPBE has no dispersion, so it binds large fragments too weakly. A star marks what is adsorbed. Each fragment is alone in its cell on a clean face, where a film that grows is crowded and rough. Energies are electronic, with no zero-point energy unless they say so. The slab is Ni48Si24, with its lowest 32 atoms held, in a cell of 1.05 nm² by 25 Å, with a dipole correction. Its k-mesh is 2×2 shifted for structures and 3×3 for energies, which are extrapolated from a Gaussian smearing of 0.2 eV. Each energy had a search for lower electronic states. rev-vdW-DF2's also tested for a magnet, and the other methods have spin only where it found one. Wavenumbers are with the slab held still, so by the reduced mass the stretch of a bond to one of its atoms is too low, by up to about half where that atom is much the lighter. Reactants and products are each at their lowest found, and apart, from runs that aren't among those timed here. Free molecules and solids were relaxed in rev-vdW-DF2 too, in cells and meshes of their own, and each method has one cutoff for them and the slab. Atoms count as bonded within 1.22 times the sum of their covalent radii plus 0.1 Å, and hollows of different stacking aren't told apart.", "search": "The learned potential PET-MAD began 18 scans and 40 guesses with the bonds half made, and refined the lowest, which it also tried at 24 other places. Another learned potential climbed from 32 copies of the lowest tops. DFT tried 2 of the lowest paths, and a lower one may exist. Moves between sites and conformers are taken to be faster than the step. One calculator jumped between all these structures, which is the likely cause of any warning on its trajectory's energy.", "known_errors": ["Against 15 barriers of small molecules on Ru, Rh, Ir and NiAl, derived from measurements (three are those of functionals that match molecular beams, one of them RPBE), the mean absolute error was 0.41 eV (46% of the mean size) in rev-vdW-DF2, 0.50 (55%) in r²SCAN+rVV10, 0.35 (39%) in optB88-vdW and 0.16 (18%) in RPBE. On average rev-vdW-DF2 put the 7 from the gas 0.56 eV (77%) too low, the 5 splittings on the surface 0.29 eV (31%) too low and the 3 recombinations 0.28 eV (22%) too high. In rev-vdW-DF2, 29 differences between them of over 0.2 eV (0.87 on average) were 58% off, and 86% had the right sign. So rev-vdW-DF2 missed our pass mark (0.2 eV and 25%, with differences under 50% off and 85% right in sign). RPBE met it. Trends between faces are barely tested. No measured case had a halogen, a precursor or a large ligand, or was on Mo or a silicide.", "A random 162 steps were searched again on PET-MAD alone, about three times as hard and from another seed. In rev-vdW-DF2 its top was over 0.1 eV lower (about 14% of a typical barrier) in 24, and that much higher in 11. Only 10 of the lower ones were converged saddles that lead to the products, and those were at most 0.5 eV lower.", "As a test of the program alone, VASP made r²SCAN+rVV10 single points on the same structures for 1099 steps of smaller fragments without spin. Its barriers differed from our DFT code's by a mean 0.004 eV (0.6% of their mean size), and by at most 0.03."], "outcome": "The top is a saddle that was converged on DFT's forces, with a negative curvature along its mode. DFT relaxations from its two sides gave the structures before and after it. Those could stop at 0.05 eV/Å, so either may be a shelf and no true minimum.", "top_above_the_reactants_eV": {"rev-vdW-DF2": 0.76, "r²SCAN+rVV10": 0.78, "optB88-vdW": 0.86, "RPBE": 0.8, "range": "0.10 eV, 12% of their mean size (0.10 eV without RPBE)"}, "top_above_the_free_molecule_eV": {"rev-vdW-DF2": -1.64, "r²SCAN+rVV10": -1.95, "optB88-vdW": -1.57, "RPBE": 0.11, "range": "2.06 eV, 156% of their mean size (0.38 eV without RPBE)", "signs": "differ, but only by RPBE's"}, "reaction_energy_eV": {"rev-vdW-DF2": 0.14, "r²SCAN+rVV10": 0.15, "optB88-vdW": 0.19, "RPBE": 0.15, "range": "0.05 eV, 32% of their mean size (0.05 eV without RPBE)", "signs": "agree"}, "rates": {"about": "By transition-state theory, at kT/h over the highest in free energy of the top and the two sides, with no tunnelling, diffusion or count of equivalent paths. Where two fragments meet, a constant is per site, and is to be multiplied by both coverages. The adsorbate's atoms vibrate harmonically on a rigid slab, with imaginary modes and those under 50 cm⁻¹ raised to that, which understates the entropy of what is loosely bound.", "°C": [200, 300, 400], "forward": {"rev-vdW-DF2_zero_point_change_to_the_top_eV": -0.19, "rev-vdW-DF2_prefactor_over_the_top_at_300_°C_per_s": "1.4e+13", "log10_rate_constant_per_s": {"rev-vdW-DF2": [7.0, 8.1, 9.0], "r²SCAN+rVV10": [6.8, 8.0, 8.8], "optB88-vdW": [5.9, 7.3, 8.2], "RPBE": [6.6, 7.8, 8.7], "range": [1.1, 0.8, 0.8], "range_without_RPBE": [1.1, 0.8, 0.8]}}, "backward": {"rev-vdW-DF2_zero_point_change_to_the_top_eV": -0.02, "rev-vdW-DF2_prefactor_over_the_top_at_300_°C_per_s": "7.6e+12", "log10_rate_constant_per_s": {"rev-vdW-DF2": [6.4, 7.6, 8.4], "r²SCAN+rVV10": [6.4, 7.5, 8.4], "optB88-vdW": [6.0, 7.2, 8.1], "RPBE": [6.2, 7.4, 8.2], "range": [0.4, 0.4, 0.3], "range_without_RPBE": [0.4, 0.4, 0.3]}}, "from_the_gas": {"about": "Of an ideal gas that is trapped at every collision, and then either leaves or takes this step, on 15 sites a nm².", "collisions_per_site_and_s_at_10_Pa": [7600.0, 6900.0, 6300.0], "log10_chance_per_collision": {"rev-vdW-DF2": [0.0, 0.0, 0.0], "r²SCAN+rVV10": [0.0, 0.0, 0.0], "optB88-vdW": [0.0, 0.0, 0.0], "RPBE": [-5.6, -5.5, -5.4], "range": [5.6, 5.5, 5.4], "range_without_RPBE": [0.0, 0.0, 0.0]}}}, "in_rev-vdW-DF2": {"apart": {"CH3N(CH3)CHCHN(CH3)CH3*": "N to 1 Ni; C to 1 Ni (×2)", "CH3N(CH2)CHCHN(CH3)CH3*": "C to 1 Ni (×3); H to 1 Ni", "H*": "H to 2 Ni"}, "along_the_path": {"before": {"eV_against_the_top_on_the_structures_mesh": -0.47, "parting_C19–H20_Å": 1.15, "bonded": "H to 1 Ni (×2); C to 1 Ni (×2)"}, "top": {"eV_against_the_top_on_the_structures_mesh": 0.0, "parting_C19–H20_Å": 1.57, "bonded": "H to 1 Ni (×2); C to 1 Ni (×3)"}, "after": {"eV_against_the_top_on_the_structures_mesh": -0.48, "parting_C19–H20_Å": 2.53, "bonded": "H to 1 Ni; C to 1 Ni (×3); H to 2 Ni"}}, "at_the_top": {"bonds_to_the_slab_Å": {"H4–Ni(s)": [1.81], "C10–Ni(s)": [2.16], "C12–Ni(s)": [2.12], "C19–Ni(s)": [2.17], "H20–Ni(s)": [1.55]}, "own_bonds_Å": {"C1–H4": 1.15, "C1–N5": 1.43, "N5–C6": 1.45, "N5–C10": 1.39, "C10–C12": 1.42, "C12–N14": 1.4, "N14–C15": 1.45, "N14–C19": 1.41}, "bader_charge_e": 0.1, "bader_charges_e": {"C1": 0.37, "N5": -1.05, "C6": 0.34, "C10": 0.32, "C12": 0.3, "N14": -1.06, "C15": 0.33, "C19": 0.26}, "work_function_eV": {"clean": 4.95, "with_it": 3.48}, "d_band_centre_of_the_bonded_atoms_when_clean_eV": -1.33, "largest_move_of_a_slab_atom_Å": 0.3, "wavenumbers_cm-1": "906i 64 77 85 103 133 143 151 181 205 227 278 300 343 361 375 400 420 466 529 541 617 699 767 826 849 911 1006 1010 1053 1060 1072 1082 1092 1112 1190 1227 1249 1303 1326 1329 1349 1385 1390 1406 1412 1421 1424 1436 1439 1449 1522 1677 2398 2822 2872 2973 2975 2980 2983 3024 3034 3050 3052 3073 3083", "structure_Å": "C1 0.00 0.00 2.68; H2 0.70 0.84 2.77; H3 -0.76 0.06 3.47; H4 -0.59 0.11 1.70; N5 0.68 -1.26 2.74; C6 -0.19 -2.42 2.72; H7 -0.59 -2.62 1.71; H8 -1.03 -2.25 3.40; H9 0.36 -3.31 3.06; C10 1.96 -1.32 2.21; H11 2.49 -0.37 2.32; C12 2.73 -2.50 2.09; H13 2.24 -3.47 2.15; N14 4.08 -2.56 2.46; C15 4.83 -1.33 2.65; H16 4.36 -0.70 3.42; H17 5.85 -1.59 2.98; H18 4.91 -0.75 1.70; C19 4.82 -3.72 2.15; H20 5.72 -3.28 0.95; H21 4.20 -4.63 2.22; H22 5.71 -3.81 2.78; Ni(s) -0.50 0.73 0.00; Ni(s) 2.26 -1.83 0.13; Ni(s) 4.94 -4.29 0.07"}}, "notes": ["No barrier was sought between the gas and its adsorbed state."], "run_times": ["a search for a fragment's poses with the learned potential PET-MAD (94 atoms): 686 s on 16 vCPUs (Intel Xeon).", "a search for a step's saddles with the learned potential PET-MAD (94 atoms): 746 s on 16 vCPUs (AMD EPYC).", "rev-vdW-DF2 search for a saddle and its ends in our DFT code, with the learned potential PET-MAD choosing the steps (94 atoms): 514 s on 16 vCPUs (AMD EPYC).", "rev-vdW-DF2 relaxation of a slab in our DFT code (72 atoms): 23 s on 16 vCPUs (AMD EPYC).", "rev-vdW-DF2 single point on a slab in our DFT code, with a search for lower electronic states, 3 runs (72 to 94 atoms): 17 to 256 s each on 16 vCPUs (AMD EPYC).", "r²SCAN+rVV10 single point on a slab in our DFT code, with a search for lower electronic states, 2 runs (72 to 94 atoms): 100 to 142 s each on 16 vCPUs (AMD EPYC).", "optB88-vdW single point on a slab in our DFT code, with a search for lower electronic states, 2 runs (72 to 94 atoms): 37 to 71 s each on 16 vCPUs (AMD EPYC, Intel Xeon).", "RPBE single point on a slab in our DFT code, with a search for lower electronic states, 2 runs (72 to 94 atoms): 30 to 45 s each on 16 vCPUs (AMD EPYC).", "searches for saddles and their ends with a learned potential, and not DFT (94 atoms): 28 s on one shared H100.", "rev-vdW-DF2 force constants of an adsorbate by finite differences in our DFT code, 4 runs (94 atoms): 387 to 670 s each on 16 vCPUs (AMD EPYC)."]}